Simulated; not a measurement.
{"formula": "Y3PdPt", "space_group": "P-1", "property": "plasma frequency and Fermi velocity", "method": {"name": "r²SCAN", "program": "The DFT code and BoltzTraP2 26.3.1", "known_error": "In our tests on 28 metals, its plasma frequencies missed the measured ones by 13% in the median and were mostly too high, most of all in the magnets Fe and FeSn, at 1.7 and 2.6 times the measured."}, "notes": ["BoltzTraP2 interpolated the bands from 3512 irreducible k-points. The sums over the Fermi surface are at 300 K, without spin–orbit coupling. The plasma frequency is Drude's, unscreened. All electrons are taken to have one mean free path λ, which isn't calculated. Correlations that make electrons heavier are left out."], "values": {"plasma_frequency_eV": 2.75, "rms_fermi_velocity_1e5_m_per_s": 2.93, "resistivity_times_mean_free_path_1e-16_ohm_m2": 20.5, "lowest_plasma_frequency_eV": 2.41, "highest_plasma_frequency_eV": 2.99, "resistivity_times_mean_free_path_along_best_axis_1e-16_ohm_m2": 17.5, "resistivity_times_mean_free_path_along_worst_axis_1e-16_ohm_m2": 25.3}, "structure": {"cell": {"a": 5.545, "b": 7.138, "c": 7.117, "alpha": 97.95, "beta": 112.66, "gamma": 90.64}, "sites": [["Y", "2i", 0.0541, 0.167, 0.3375], ["Y", "2i", 0.2755, 0.656, 0.3343], ["Y", "2i", 0.4002, 0.2532, 0.9951], ["Pd", "2i", 0.456, 0.9824, 0.6786], ["Pt", "2i", 0.239, 0.4848, 0.6776]], "relaxed_in": "r²SCAN", "starting_structure": "a calculated one from the Alexandria database"}, "ground_state": {"method": "r²SCAN", "program": "dft", "energy_above_hull_meV_per_atom": 96, "magnetic_order": "none"}, "notes_on_the_results": {"notes": ["The plasma frequency is 2.99 eV at 14° from the normal to the ab plane, 2.80 at 17° from b and 2.41 at 12° from a, with a root mean square of 2.75. On their own k-mesh, these sums have 0.87 states per eV and atom at the Fermi level.", "The resistivity times λ is 17.5 × 10⁻¹⁶ Ω m² at 20° from the normal to the ab plane, 20.0 at 18° from [01−1] and 25.3 at 15° from a, with a harmonic mean of 20.5."]}, "run_times": {"this_property": ["r²SCAN single point with band energies, 9 runs (10 atoms, 180 k-points): from 14 s (bands at 163 k-points) to 80 s (bands at 1,190 k-points) on 16 vCPUs, summing to 4.6 min.", "BoltzTraP2, band interpolation and Boltzmann transport, 3 runs (10 atoms, 6 bands): from 3 s (163 irreducible k-points) to 6 s (1,190 irreducible k-points) on 4 vCPUs (Intel Xeon), summing to 12 s.", "BoltzTraP2, band interpolation and Boltzmann transport (10 atoms, 6 bands, 3,512 irreducible k-points): 25 s on 32 vCPUs (AMD EPYC).", "Together these used 88 vCPU-minutes."]}}